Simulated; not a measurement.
{"formula": "AgCuZnSnTe4", "space_group": "I-4", "property": "lattice thermal conductivity", "of": {"temperature_K": 600}, "method": {"name": "the phonons' Boltzmann equation with three-phonon, four-phonon and isotope scattering but none by electrons, and wave-like tunnelling between branches, on forces from r²SCAN+rVV10", "program": "The DFT code, phono3py 4.13 and FourPhonon 1.3, with our own scripts for the force constants", "known_error": "In our tests near 300 K, some in PBEsol, crystals that were too anharmonic for this method or had imaginary modes came out at 0.3 to 4 times the measured value."}, "notes": ["Ag and Cu are ordered here on sites with like surroundings, over which a real sample may mix them at random. The conductivity is the ordered model's. Scattering by disorder is left out, so the disordered alloy's may be several times lower, above all where it mixes unlike masses.", "The supercells' electrons are smeared by 0.2 eV, which weakens any anomaly that comes from the Fermi surface.", "Wavevectors q are in the reciprocal axes of the conventional cell.", "The values leave out spin–orbit coupling.", "The remaining notes are on the crystal's structure and ground state.", "r²SCAN+rVV10 puts Cu's and Ag's filled d levels too high, so such a compound's gap is typically 0.6 to 1.1 eV too narrow, and can close."], "caution": "Some of these results are doubtful; see the notes after them.", "values": {"conductivity_W_per_m_K": null}, "structure": {"cell": {"a": 6.198, "c": 12.423}, "sites": [["Ag", "2a", 0, 0, 0], ["Cu", "2b", 0, 0, 0.5], ["Zn", "2c", 0, 0.5, 0.25], ["Sn", "2d", 0, 0.5, 0.75], ["Te", "8g", 0.2263, 0.2468, 0.3807]], "relaxed_in": "r²SCAN+rVV10", "starting_structure": "a calculated one from the Open Quantum Materials Database"}, "ground_state": {"method": "r²SCAN+rVV10", "program": "dft", "energy_above_hull_meV_per_atom": 26, "magnetic_order": "none"}, "notes_on_the_results": {"notes": ["The conductivity isn't settled, since in displacements as large as thermal motion's at 600 K the cubic forces are 32.8% of the harmonic ones, and we trust force constants of the lattice at rest only up to 30%. Its phonons' widths are on average 5.4% of their frequencies. The fitted force constants give no imaginary phonon.", "The solution itself came to 1.48 W/(m K), as a mean over directions. That and the figures below may be far off, and count as no values. In our tests, crystals that were too anharmonic mostly came out at 0.4 to 0.9 times their measured conductivities, but CuI at 4 times. The force constants were fitted to the forces in 178 randomly displaced supercells, without the long-range forces of Born charges, which need a gap.", "By direction, the solution came to 1.55 W/(m K) in the plane of a and b, and 1.32 along c.", "In r²SCAN+rVV10 the crystal has no gap, or one of under 0.1 eV. Heat that electrons carry, which is most of a good metal's, is left out, and so is their scattering of phonons. In our test, InAs, InSb and black phosphorus, whose calculated gaps are under 0.1 eV, came within 13% of their measured conductivities. Cu, TiC and θ-TaN came within 15% of the lattice's part in published calculations that have that scattering, but W was 4 times as high. Al was about 2 to 3.5 times as high as published even without it. TiN, HfN, TaC and NbC, which were checked for their high values, were 4 to 9 times as high as published lattice parts.", "The heat capacity is 1.38 MJ/(m³ K). In displacements as large as classical thermal motion's, the cubic forces are 33% of the harmonic ones. The strongest bonds set that figure, which says little of a loosely held atom. Over all the modes, most of which carry little heat, the phonons' widths are on average 5.4% of their frequencies, and would be 2.9% without four-phonon scattering. Four-phonon collisions make 34% of the scattering of those that carry the heat.", "Half of the heat is carried by phonons below 25 cm⁻¹, and nine tenths below 70, in a spectrum that reaches 197. Half is carried by free paths of over 42 nm, in modes that hold 0.55% of the heat capacity. Half is carried by phonons that are faster than 1.7 km/s, and half by those that live longer than 24 ps. These medians follow whichever modes still carry the heat, so more scattering can raise them.", "By frequency, in steps of 10 cm⁻¹ from zero, the shares of the heat are 12, 30, 21, 11, 7, 6, 3, 3 and 3%, with 4% above 90. By branch, counted from the lowest at each wavevector, the first 6 carry 27, 26, 20, 3, 4 and 3%, and the other 18 together 17%.", "These are the 8 modes with the largest shares of the heat on this mesh of 1,210 wavevectors, each with its number of equivalent wavevectors, its frequency, speed and lifetime, and their joint share: branch 3 at q = (1/11, 0, 0), ×4, 16 cm⁻¹, 3.3 km/s, 73 ps, 6.0%; branch 2 at q = (1/11, 0, 0), ×4, 10 cm⁻¹, 2.0 km/s, 140 ps, 4.2%; branch 3 at q = (1/11, 0, 1/5), ×8, 26 cm⁻¹, 3.4 km/s, 24 ps, 3.7%; branch 1 at q = (1/11, 0, 1/5), ×8, 10 cm⁻¹, 1.3 km/s, 120 ps, 3.0%; branch 2 at q = (1/11, 0, 1/5), ×8, 14 cm⁻¹, 1.9 km/s, 59 ps, 2.9%; branch 1 at q = (1/11, 0, 0), ×4, 10 cm⁻¹, 1.9 km/s, 100 ps, 2.9%; branch 3 at q = (1/11, 1/11, 0), ×4, 25 cm⁻¹, 3.4 km/s, 33 ps, 2.5%; branch 3 at q = (0, 0, 1/5), ×2, 18 cm⁻¹, 3.2 km/s, 55 ps, 2.5%. The modes nearest Γ also stand for the longer waves that the mesh misses, so their shares, and those of the lowest frequencies, depend on the mesh. The four-phonon rates are sampled at random, so the lifetime and share of a mode that is scattered mostly that way can be far off.", "It would be 55% higher without four-phonon scattering, the same with one isotope of each element, and 1% lower by relaxation times, which treat every collision as resisting the flow. Tunnelling between modes gives 8% of it, or 0.12 W/(m K), which is left out of the shares of the heat above. Our own correction for the longest sound waves, which phono3py's mesh samples poorly, gives 14% of the conductivity. In grains of 100 nm, whose walls scatter every phonon, it is 0.99 W/(m K), or 67% as much. Of the heat in those grains, tunnelling aside, half is carried below 32 cm⁻¹ and nine tenths below 80, and the lowest three branches carry 60%. With the bulk crystal's tunnelling, the conductivity within such a grain is 1.05 W/(m K) along a, 1.05 along b and 0.85 along c. Tunnelling isn't calculated again for the mean values without four-phonon scattering, with one isotope of each element and in grains, but is held at 0.12 W/(m K).", "By the fitted force constants, the lowest optical mode at Γ is 38 cm⁻¹, moving the atoms mostly perpendicular to c, with 46% of its kinetic energy on Te, 27% on Ag and 13% on Sn; and the lowest mode of the waves that double the cell, at q = (1/2, 1/2, 0), is 28 cm⁻¹, moving the atoms mostly perpendicular to c, with 51% of its kinetic energy on Te, 37% on Ag and 12% on Cu. Under 40 cm⁻¹ the fit can be off by tens of cm⁻¹, and can hide a weak instability.", "At 600 K its phonons are strongly damped. Heat then also shifts their frequencies, which is left out, and can change the value by a third or more.", "A separate calculation of its harmonic spectrum, by frozen waves, found no imaginary mode at its own wavevectors."]}, "run_times": {"this_property": ["Drawing of randomly displaced supercells: 1 s on 4 vCPUs (Intel Xeon).", "r²SCAN+rVV10 single point, 182 runs: from 18 s (32 atoms, 16 k-points) to 4.4 min (40 atoms, 60 k-points) on 16 vCPUs, summing to 1.7 h.", "phono3py and FourPhonon, phonon Boltzmann transport with three-phonon scattering and randomly sampled four-phonon processes, after a fit of force constants to given forces (8 atoms, 1,210 three-phonon q-points): 3.8 min on 16 vCPUs (AMD EPYC).", "Together these used 29 vCPU-hours."]}}